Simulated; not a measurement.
{"formula": "Ag2Ga2SeS3", "space_group": "C2", "property": "refractive index and optical absorption", "method": {"name": "r²SCAN by independent particles, moved to HSE06's gap, without excitons, local fields, phonons or spin–orbit coupling", "program": "dft", "known_error": "In our tests on 54 crystals with direct gaps over 1.2 eV, it missed the refractive index measured below the gap by 3% on average, while Abbe numbers were about a quarter too high, and absorption near the edge was often only half the measured."}, "notes": ["The onsets share the error of HSE06's gap. In our tests on 80 compounds of Cu or Ag, HSE06 missed the measured gap by 0.35 eV on average, and was usually too narrow.", "The remaining notes are on the crystal's structure and ground state.", "r²SCAN puts Cu's and Ag's filled d levels too high, so such a compound's gap is typically 0.6 to 1.1 eV too narrow, and can close."], "caution": "Some of these results are doubtful; see the notes after them.", "values": {"refractive_index_at_long_wavelengths": 2.49, "electronic_permittivity": 6.19, "refractive_index_at_589_nm": 2.73, "refractive_index_at_589_nm_by_polarisation": {"at 21° from a": 2.68, "along b": 2.72, "at 49° from c": 2.77}, "birefringence_at_long_wavelengths": 0.071, "birefringence_at_589_nm": 0.089, "abbe_number": null, "onset_of_direct_absorption_at_1_per_μm_eV": 2.18, "onset_above_band_gap_eV": 0.15, "onset_of_direct_absorption_at_10_per_μm_eV": 3.32, "direct_absorption_at_589_nm_per_μm": 0.72, "efficiency_of_an_ideal_solar_cell_0.5_μm_thick_by_direct_absorption_percent": 18.3}, "structure": {"cell": {"a": 11.988, "b": 5.764, "c": 5.876, "beta": 118.56}, "sites": [["Ag", "4c", 0.1349, 0, 0.871], ["Ga", "4c", 0.1261, 0.4826, 0.3805], ["Se", "2a", 0, 0.7102, 0], ["S", "2b", 0, 0.2735, 0.5], ["S", "4c", 0.2489, 0.2325, 0.2919]], "relaxed_in": "r²SCAN", "starting_structure": "a calculated one from the Materials Project"}, "ground_state": {"method": "r²SCAN", "program": "dft", "energy_above_hull_meV_per_atom": 3, "magnetic_order": "none"}, "notes_on_the_results": {"notes": ["Every transition is moved up by 0.64 eV, which makes the least direct gap 2.03 eV, as in HSE06. That is also its band gap.", "The transition across r²SCAN's least direct gap, at Γ, is allowed: its Kane energy 2|p|²/m is 2.3 eV, as a mean over polarisations.", "Some polarisation reaches 1 per μm at 2.05 eV, and at 2.40 eV all of them do, a spread of 0.34 eV.", "Up to 9 eV, the mean ε₂, smoothed, has peaks of 4.9 at 3.9 eV, 5.7 at 4.5 eV, 7.9 at 6.0 eV and 8.5 at 7.5 eV.", "Light of 589 nm lies above the direct gap, so the index there is the real part of a complex one, which we haven't tested and which can change fast with the wavelength. The mean index rises by 0.1583 from 656 to 486 nm, for an Abbe number of 10.9, which doesn't count, since the crystal absorbs at or near those wavelengths.", "Sunlight (AM1.5G) offers 13.9 mA/cm² above the band gap of 2.03 eV, of which a film 500 nm thick on a mirror, with no reflection at its front, absorbs 11.5. With only the radiative loss of a perfect absorber with that gap, a film's efficiency would be 18.3%."]}, "run_times": {"this_property": ["HSE06 single point with band energies (8 atoms, 100 k-points, bands at 3 k-points): 65 s on 16 vCPUs (AMD EPYC).", "r²SCAN single point with independent-particle optics, 2 runs (8 atoms, 96 k-points): 10 s (1 k-point for the optics, 13 empty bands) and 2.9 min (34 empty bands) on 4 vCPUs (AMD EPYC).", "Together these used 29 vCPU-minutes."]}}